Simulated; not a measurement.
{"film": "amorphous In–Ga–Zn oxide (In:Ga:Zn = 1:3:2)", "defect": "one H in an oxygen vacancy", "method": "Plane-wave PAW DFT in VASP 6.6.1, with the potentials In_d, Ga_d_GW, Zn, O and H, at 450 eV, in a periodic amorphous cell of about 72 metal atoms, made self-consistent at the one k-point (¼, ¼, ¼). Each run begins with a rough one in PBEsol, which in a charged cell gives a BRMIX warning, as it starts from neutral atoms. Every run is a single point at a structure that r²SCAN relaxed in our DFT code, in a cell that a learned potential had quenched. A defect's structure is a minimum from a search about one site. It needn't be the lowest there, nor its charge the stable one. The cell has one defect for about 100 O, and a uniform background cancels any charge. Its O are matched to the perfect film's by the least movement, which also names any vacant site, and a distance from the defect is from the nearest of that site and its H. r²SCAN and LAK are meta-GGAs, and HSE06 is a screened hybrid. A quadrupole coupling, as NMR sees it, is C_Q = eQV_zz/h, where V_zz is the largest principal value in size of the electric field gradient at the nucleus, with the atoms at rest and no spin. η is that tensor's asymmetry, from 0 to 1, and near 1 the sign of C_Q means little. Q is 2.85783 for ²H, −25.58 for ¹⁷O, 772 for ¹¹⁵In, 107 for ⁷¹Ga and 122 for ⁶⁷Zn, in mb (Pyykkö, Mol. Phys. 116, 1328, 2018), the last good to 8%. The cores are frozen, so their polarisation is left out. The atoms described are any H, any hydroxyl's O, the nearest metal to any H on metal and, where electrons are trapped, the nearby metal or pair of metals whose spheres gain most s electrons in r²SCAN. Beside an H, those must also match the metals that hold the electrons in our DFT code. If that leaves no O or no metal, the most changed one is added, which is that within 4 Å whose 1s level the defect moves most, up or down. In, Ga and Zn count as bonded to O within 2.65, 2.35 and 2.5 Å, and to H within 2.45, 2.2 and 2.25, and H to O within 1.3.", "film's_making": "The film is modelled by 8 cubic, periodic and stoichiometric cells of 168 atoms, with no surface and no hydrogen of their own. A learned potential cooled each from a melt, at 10 K/ps from 1,900 to 700 K, at no pressure. r²SCAN relaxed the cells to zero pressure, though a cube keeps a shear stress of about 1 GPa, and aged them: it put a vacancy (neutral, and +2) or a proton at each O, or a hydride beside each metal atom, relaxed, undid that and relaxed again, and kept any form that was over 0.04 eV lower with no O–O or metal–metal bond. A wider search can still find lower ones. A sputtered or ALD film isn't made so, and its structure may differ.", "known_errors": "Against PySCF's r²SCAN with all electrons in 11 small molecules, the gradients at In, Ga and Zn were on average 10 to 12% too small with the usual potentials, and 2 to 4% with semicore ones, which free the next s and p shells. With either they were about 4% too small at O, and 3% too large at H. In four cells of amorphous InGaZnO₄, semicore potentials raised In's by 10%, Ga's by 9% and Zn's by 4%. No value here is corrected for that. In five defects' cells with the usual potentials, a cutoff of 600 eV or four k-points moved an element's in r²SCAN by under 1% on average. No larger cell was tried, and no second code has repeated a film.", "lab_check": "Against seven measured couplings of Zn, Ga and O in crystalline oxides and hydroxides, r²SCAN's median miss was 20%, which misses our bar of 15%, LAK's 20% and HSE06's 18%. r²SCAN's were 20 to 26% too small at three Ga, 43% at the one Zn, and up to 17% too large at three O. With semicore potentials, which we tried afterwards, its median miss was 18%. We found none at In or H, or in a film.", "series": "Quadrupole couplings: single H atoms in oxygen vacancies in amorphous In–Ga–Zn oxide (In:Ga:Zn = 1:3:2)", "cell": {"name": "cell 1, site 116", "atoms_with_no_defect": "In12 Ga36 Zn24 O96", "side_Å": 12.82, "film's_density_g/cm³": 5.48}, "charge": "+1", "hydrogen_is": "H on metal", "metals_about_the_vacant_site_in_the_perfect_film": "InGa3", "atoms_within_4_Å_of_the_defect_or_described_below,_by_their_numbers_in_this_cell,_xyz_in_Å": "the vacant site: -0.01 0.38 -0.28; H 167: 0.00 0.00 0.00; Ga 21: -0.04 -0.81 -1.38; Ga 15: -1.17 0.40 1.95; Ga 34: 2.06 1.09 -1.12; O 132: 0.87 2.48 -0.91; In 5: -1.40 2.18 -0.97; O 136: -1.47 0.04 -2.20; O 163: 1.27 0.02 -2.49; O 154: 2.57 0.05 0.31; O 137: -1.64 -1.30 1.65; O 157: -1.94 1.72 1.01; O 145: 0.56 0.71 2.53; Ga 46: 1.96 -0.37 1.94; O 98: 0.31 -2.59 -1.03; Zn 49: -0.57 -2.72 0.83; O 164: 1.11 -2.06 2.06; In 4: -0.25 0.68 -4.03; O 96: -1.34 2.66 -3.14", "nuclei": [{"nucleus": "²H of atom 167", "is": "an H on metal", "neighbours_(and_how_many_O_each_metal_has)": "Ga at 1.60 Å (3 O); nearest O at 2.59 and 2.65 Å", "C_Q_MHz": {"r²SCAN": 0.069, "LAK": 0.072, "HSE06": 0.07}, "η": {"r²SCAN": 0.02, "LAK": 0.02, "HSE06": 0.03}}, {"nucleus": "¹⁷O of atom 136", "is": "the most changed O within 4 Å", "neighbours_(and_how_many_O_each_metal_has)": "Ga at 1.86 Å (3 O), Zn at 2.08 Å (4 O), In at 2.29 Å (6 O), In at 2.47 Å (6 O)", "from_the_defect_Å": 2.44, "in_the_perfect_film": "Ga at 1.81 Å (4 O), Zn at 2.01 Å (4 O), In at 2.17 Å (6 O)", "moved_from_there_Å": 0.39, "in_the_perfect_film_in_r²SCAN": {"C_Q_MHz": 4.86, "η": 0.29}, "C_Q_MHz": {"r²SCAN": -1.35, "LAK": -1.34, "HSE06": -1.38}, "η": {"r²SCAN": 0.73, "LAK": 0.72, "HSE06": 0.69}}, {"nucleus": "⁷¹Ga of atom 21", "is": "the nearest metal to an H on metal", "neighbours": "O at 1.84, 1.86 and 1.91 Å; H at 1.60 Å; nearest metal Ga at 2.84 Å", "from_the_defect_Å": 1.6, "in_the_perfect_film": "O at 1.81, 1.82, 1.87 and 1.91 Å; nearest metal Ga at 2.85 Å", "moved_from_there_Å": 0.27, "in_the_perfect_film_in_r²SCAN": {"C_Q_MHz": -21.7, "η": 0.5}, "C_Q_MHz": {"r²SCAN": 17.9, "LAK": 17.9, "HSE06": 18.3}, "η": {"r²SCAN": 0.58, "LAK": 0.58, "HSE06": 0.64}}], "other_atoms_within_4_Å": {"columns": "the atom (and its neighbours), its distance from the defect in Å, C_Q in MHz in the perfect film in r²SCAN, the same here in r²SCAN, LAK and HSE06, and η here in r²SCAN", "rows": ["Ga 15 (4 O) 2.31 -17.8 37.1 37.6 38.3 0.52", "Ga 34 (4 O, was 5 O) 2.34 -14.5 -13.6 -13.7 -14.1 0.89", "O 132 (InGa2) 2.36 4.85 5.83 5.45 6.06 0.38", "In 5 (6 O) 2.37 122 -155 -154 -162 0.96", "O 163 (InGa2Zn) 2.58 1.93 2.79 2.63 2.94 0.54", "O 154 (Ga2Zn) 2.59 -5.31 -5.58 -5.28 -5.78 0.91", "O 137 (GaZn2) 2.67 3.49 -4.17 -3.92 -4.31 0.90", "O 157 (InGa2) 2.67 3.96 5.13 4.77 5.37 0.18", "O 145 (Ga3) 2.69 5.87 6.21 5.81 6.41 0.25", "Ga 46 (4 O) 2.78 16.8 14.2 14.2 14.7 0.77", "O 98 (Ga2Zn) 2.80 5.24 4.60 4.32 4.78 0.83", "Zn 49 (5 O) 2.90 -20.1 -18.2 -18.6 -18.8 0.34", "O 164 (Ga2Zn2) 3.12 3.67 3.87 3.74 3.98 0.26", "In 4 (6 O) 3.77 199 152 150 159 0.38", "O 96 (In3Ga) 3.89 2.43 -2.61 -2.56 -2.65 0.82"]}, "run_times": ["r²SCAN ground state, with core levels and field gradients, in VASP, 2 runs (168 atoms): 764 to 848 s each on 16 vCPUs (AMD EPYC).", "LAK ground state, with core levels and field gradients, in VASP (168 atoms): 931 s on 16 vCPUs (AMD EPYC).", "HSE06 ground state, with core levels and field gradients, in VASP (168 atoms): 2,849 s on 16 vCPUs (AMD EPYC)."]}